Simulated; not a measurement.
{"formula": "La3YSb2", "space_group": "Ibam", "property": "Bader charges", "method": {"name": "r²SCAN+rVV10, with Bader's analysis of the density", "program": "our DFT code", "known_error": "In our tests on over 100 crystals, our DFT code's and VASP's mean charges of an element differed by 0.01 e in the median, and by about 0.3 e at most, in perchlorates, where our DFT code's match a calculation with all the electrons."}, "notes": ["Sites are numbered by element in the order of the structure's list, and are given only where an element's atoms differ by 0.05 e or more.", "A Bader charge is not an oxidation state: in a salt it's usually smaller, and in an alloy it also counts how the atoms share the space.", "Our own script averages the atoms' charges, and gives any maximum of the density on a bond between two like atoms of a non-metal or metalloid to those atoms.", "Electrons between the atoms, as in an electride, count as an atom's unless the density has a maximum there.", "The values leave out spin–orbit coupling."], "caution": "The crystal's structure or ground state is in some doubt; see the notes after the results.", "values": {"mean_charges_e": {"La": 1.06, "Y": 0.6, "Sb": -1.89}, "charges_of_unlike_sites_e": {"La1": 0.65, "La2": 1.26}, "mean_basin_volumes_Å3": {"La": 27.6, "Y": 25.0, "Sb": 42.1}}, "structure": {"cell": {"a": 6.55, "b": 18.087, "c": 6.486}, "sites": [["La", "4a", 0, 0, 0.25], ["La", "8j", 0.2483, 0.1798, 0], ["Y", "4b", 0.5, 0, 0.25], ["Sb", "8j", 0.241, 0.3668, 0]], "relaxed_in": "r²SCAN+rVV10", "starting_structure": "a calculated one from the Alexandria database"}, "ground_state": {"method": "r²SCAN+rVV10", "program": "our DFT code", "energy_above_hull_meV_per_atom": 30, "magnetic_order": "ferromagnetic", "kind_of_order_is_decided_in_this_method": false}, "notes_on_the_results": {"notes": ["The remaining notes are on the crystal's structure and ground state.", "The magnetic order is undecided, since the lowest states are too close to rank with confidence. DFT often gives a metal weak moments that the real one lacks, so this one's may not be real."]}, "run_times": {"this_property": ["Our DFT code, r²SCAN+rVV10 single point with Bader charges (12 atoms, 240 k-points, spin-polarised): 86 s on 16 vCPUs (Intel Xeon)."]}}